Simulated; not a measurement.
{"formula": "SnN2S2", "space_group": "C2/m", "property": "a calculation that gave no result", "of": {"calculation": "the phonons' Boltzmann equation", "settings": {"functional": "r2SCAN", "temperature": 300, "grain": 100}}, "method": {"name": "the phonons' Boltzmann equation, for the crystal as relaxed in r²SCAN+rVV10", "program": "dft"}, "notes": ["The remaining notes are on the crystal's structure and ground state.", "The gap in r²SCAN+rVV10 is typically 20 to 30% too narrow, by our tests."], "structure": {"cell": {"a": 6.34, "b": 3.655, "c": 9.993, "beta": 107.83}, "sites": [["Sn", "2a", 0, 0, 0], ["N", "4i", 0.0787, 0, 0.5425], ["S", "4i", 0.4075, 0, 0.1539]], "relaxed_in": "r²SCAN+rVV10", "starting_structure": "a calculated one from the Alexandria database"}, "ground_state": {"method": "r²SCAN+rVV10", "program": "dft", "energy_above_hull_meV_per_atom": 11, "magnetic_order": "none"}, "notes_on_the_results": {"notes": ["The conductivity isn't settled, since the fitted force constants miss the harmonic forces by 35.4%, where the limit is 5%. That is a failure of the fit, which can come of displacing a loosely held atom too far, and isn't a finding about the crystal.", "The remaining notes are on the crystal's structure and ground state.", "The crystal's relaxation began in space group P-1 with 5 atoms in the primitive cell, and ended within 0.03 Å of the higher symmetry of space group C2/m."]}, "run_times": {"this_calculation": ["Drawing of randomly displaced supercells: 1 s on 4 vCPUs (AMD EPYC).", "r²SCAN+rVV10 single point, 88 runs: from 5 s (30 atoms, 10 k-points) to 17 s (30 atoms, 36 k-points) on 16 vCPUs, summing to 11 min.", "r²SCAN+rVV10 single point, 134 runs: from 10 s (20 atoms, 15 k-points) to 19 s (30 atoms, 9 k-points) on 4 vCPUs (AMD EPYC), summing to 32 min.", "r²SCAN DFPT permittivity and Born charges with their ground state (5 atoms, 160 k-points, further k-points of its own for the field's response): 18 s on 16 vCPUs (AMD EPYC).", "phono3py, harmonic phonons, after a fit of force constants to given forces (5 atoms, 2,618 q-points): 33 s on 16 vCPUs (AMD EPYC).", "Together these used 5.2 vCPU-hours."]}}